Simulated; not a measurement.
{"fragment": "Ti(C6H6)", "formula": "TiC6H6", "abbreviations": {"C6H6": "benzene, C6H6"}, "face": "C54-TiSi₂(131)", "about": "Part of a network of reactions for the thermal atomic layer deposition of TiSi2 on itself. The slab was cut from the crystal at rev-vdW-DF2's lattice (a = 4.805, b = 8.267, c = 8.541 Å), and is 7.5 Å thick, with its lowest 50% of atoms held and Si and Ti outermost. In rev-vdW-DF2 its surface energy is 10% above that of the lowest face that was tried, (111), at chemical potentials midway between those of the film's equilibria with its two neighbouring solids. In rev-vdW-DF2's tests of this slab with Cl, CO and an adatom, a finer k-mesh than the energies' moved an energy of adsorption by up to 0.01 eV (0.8%), a wider cell (where the site was the same) by 0.008 eV (0.5%), and more held layers by 0.01 eV (0.7%), where the percentages are of those energies' mean size. By rev-vdW-DF2's static energies this ending would take up more Si even at the film's Si-poor limit, so a lone fragment here binds to a face that would probably be partly covered. The film is taken to be this form of the crystal, though it may grow in another, or be amorphous.", "method": "Plane-wave PAW DFT. rev-vdW-DF2 made the structures and vibrations, from starts that learned potentials proposed, and r²SCAN+rVV10, optB88-vdW and RPBE are single points on those structures. optB88-vdW is close kin to rev-vdW-DF2, so their agreement shows little, and RPBE has no dispersion, so it binds large fragments too weakly. A star marks what is adsorbed. Each fragment is alone in its cell on a clean face, where a film that grows is crowded and rough. Energies are electronic, with no zero-point energy unless they say so. The slab is Ti24Si48, with its lowest 36 atoms held, in a cell of 1.11 nm² by 25 Å, with a dipole correction. Its k-mesh is 2×2 shifted for structures and 3×3 shifted for energies, which are extrapolated from a Gaussian smearing of 0.2 eV. Each energy had a search for lower electronic states. rev-vdW-DF2's also tested for a magnet, and the other methods have spin only where it found one. Free molecules and solids were relaxed in rev-vdW-DF2 too, in cells and meshes of their own, and each method has one cutoff for them and the slab. Atoms count as bonded within 1.22 times the sum of their covalent radii plus 0.1 Å, and hollows of different stacking aren't told apart. Wavenumbers are with the slab held still, so by the reduced mass the stretch of a bond to one of its atoms is too low, by up to about half where that atom is much the lighter.", "search": "The learned potential PET-MAD relaxed 112 starts, which were made by docking it at random sites. It then tried 96 changes to the lowest. Another learned potential relaxed 144 more starts. DFT relaxed 3 of the proposed structures.", "known_errors": ["Against 9 binding energies of H, O and small molecules on Ru, Rh and Ir, derived from measurements, the mean absolute error was 0.33 eV (29% of the mean size) in rev-vdW-DF2, 0.49 (43%) in r²SCAN+rVV10, 0.33 (29%) in optB88-vdW and 0.29 (25%) in RPBE. In rev-vdW-DF2, all of them were too strong. RPBE's error is mostly that of NH₃ and two alkanes, which it binds too weakly or not at all. In rev-vdW-DF2, 7 differences between them of over 0.2 eV (0.61 on average) were 25% off, and 100% had the right sign. So rev-vdW-DF2 missed our pass mark (0.2 eV and 25%, with differences under 50% off and 85% right in sign). Trends between faces are barely tested. No measured case had a halogen, a precursor or a large ligand, or was on Mo or a compound.", "In all 26 whole reactions that were checked against tabulated enthalpies (of metal halides, carbonyls and RuO₄), all four methods put the way from the gaseous precursor to the film too far uphill, by a mean 1.6 to 1.9 eV a molecule (47% to 57% of the mean size). Their spread doesn't show this error, and how it's shared among the steps is unknown.", "A random 75 early fragments were searched again, about three times as hard and from another seed. In rev-vdW-DF2 that found a state over 0.1 eV lower (3% of a mean formation energy) in 6 of them, by at most 0.8 eV. The larger ones among them had had about 50 to 65 starts on PET-MAD, where later ones have 112."], "first_starts_that_became_something_else_on_PET-MAD": {"Ti([CH]1[CH]2[CH]1[CH]1[CH][CH]21)*": 2, "TiH2(cyclo[CCCHCHCHCH])*": 1, "TiH(cyclo[CCHCHCHCHCH])*": 1}, "formation_energy_eV": {"reaction": "Ti(solid) + 6 CH4(g) → Ti(C6H6)* + 9 H2(g)", "rev-vdW-DF2": 4.26, "r²SCAN+rVV10": 4.97, "optB88-vdW": 4.2, "RPBE": 6.0, "range": "1.80 eV, 37% of their mean size (0.77 eV without RPBE)", "signs": "agree"}, "in_rev-vdW-DF2": {"bonded": "Ti to 3 Si and 2 Ti; C to 1 Ti", "bonds_to_the_slab_Å": {"Ti1–Si(s)": [2.53, 2.59, 2.65], "Ti1–Ti(s)": [2.82, 3.12], "C2–Ti(s)": [2.43]}, "own_bonds_Å": {"Ti1–C2": 2.2, "Ti1–C4": 2.33, "C2–C4": 1.46, "Ti1–C6": 2.37, "C4–C6": 1.39, "Ti1–C8": 2.28, "C6–C8": 1.43, "Ti1–C10": 2.35, "C8–C10": 1.43, "Ti1–C12": 2.35, "C2–C12": 1.45, "C10–C12": 1.4}, "bader_charge_e": 0.51, "bader_charges_e": {"Ti1": 1.22, "C2": -0.33, "C4": -0.12, "C6": -0.1, "C8": -0.18, "C10": -0.12, "C12": -0.12}, "work_function_eV": {"clean": 4.38, "with_it": 3.93}, "d_band_centre_of_the_bonded_atoms_when_clean_eV": 0.95, "largest_move_of_a_slab_atom_Å": 0.21, "wavenumbers_cm-1": "61 66 80 138 154 169 316 329 358 395 408 583 588 612 719 790 800 874 896 915 943 961 965 1018 1061 1117 1140 1283 1319 1387 1398 1432 1492 2789 3074 3079 3094 3098 3128", "poses_and_their_eV_above_it_on_the_structures_mesh": [["Ti to 3 Si and 2 Ti; C to 1 Ti", 0.0], ["Ti to 3 Si and 2 Ti; C to 1 Ti", 0.03], ["Ti to 4 Si and 2 Ti; C to 1 Ti", 0.38]], "structure_Å": "Ti1 0.00 0.00 1.48; C2 -1.13 -1.65 2.40; H3 -1.73 -2.55 2.14; C4 -1.83 -0.45 2.85; H5 -2.89 -0.34 2.60; C6 -1.14 0.59 3.46; H7 -1.66 1.53 3.67; C8 0.27 0.51 3.68; H9 0.81 1.34 4.12; C10 0.90 -0.77 3.51; H11 1.95 -0.89 3.77; C12 0.21 -1.84 2.93; H13 0.72 -2.78 2.75; Si(s) 1.03 -0.95 -0.63; Si(s) -1.79 0.37 -0.44; Si(s) -0.06 2.23 0.16; Ti(s) 2.48 1.07 -0.07; Ti(s) -1.17 -2.11 0.02"}, "run_times": ["a search for a fragment's poses with the learned potential PET-MAD (85 atoms): 526 s on 16 vCPUs (AMD EPYC).", "relaxations with a learned potential, and not DFT (85 atoms): 23 s on one shared H100.", "rev-vdW-DF2 relaxation of a slab, 4 runs (72 to 85 atoms): 31 to 284 s each on 16 vCPUs (AMD EPYC).", "rev-vdW-DF2 single point on a slab, with a search for lower electronic states, 3 runs (72 to 85 atoms): 14 to 973 s each on 16 vCPUs (AMD EPYC, Intel Xeon).", "r²SCAN+rVV10 single point on a slab, with a search for lower electronic states, 2 runs (72 to 85 atoms): 101 to 104 s each on 16 vCPUs (AMD EPYC).", "optB88-vdW single point on a slab, with a search for lower electronic states, 2 runs (72 to 85 atoms): 31 to 43 s each on 16 vCPUs (AMD EPYC).", "RPBE single point on a slab, with a search for lower electronic states, 2 runs (72 to 85 atoms): 22 to 40 s each on 16 vCPUs (AMD EPYC, Intel Xeon).", "rev-vdW-DF2 force constants of an adsorbate by finite differences in the DFT code, 3 runs (85 atoms): 279 to 1,050 s each on 16 vCPUs (AMD EPYC, Intel Xeon)."]}